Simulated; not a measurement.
{"formula": "MnCu5Ga2", "space_group": "P4/mmm", "property": "relaxed structure and formation energy", "method": {"name": "r²SCAN", "program": "dft", "known_error": "On magnetic metals in our tests, it missed measured formation enthalpies by 0.08 eV per atom and volumes by 2% on average. Its competing phases and elements may have used any of our builds. Put on one zero, their energies agreed within 0.13 meV per atom in nine of ten, but about one magnetic run in fifty ended in another state."}, "notes": ["A learned potential took the relaxation's first steps, and DFT finished it. No distortion of lower symmetry was looked for, except any that an order of spins or orbitals brings, so the crystal may be unstable against one.", "The hull is built from a list of measured and predicted phases of these elements, in the same method. Most of those were relaxed by a learned potential and then loosely by DFT, which in a few left the potential's cell as it was.", "In our tests the cohesive energies of 22 transition metals missed by 0.4 eV per atom on average, and a compound carries its elements' errors in proportion.", "The states at the Fermi level are averaged over about 0.1 eV.", "A label such as Cu1 counts that element's sites, in the structure's order.", "The formation energy is relative to antiferromagnetic δ-Mn (lower in r²SCAN than its usual form), fcc Cu and α-Ga.", "Our list of phases has no other structure of this formula, so none was compared.", "r²SCAN can give a metal moments that are too large, or that the real one lacks, and can choose the wrong order."], "caution": "Some of these results are doubtful; see the notes after them.", "structure": {"cell": {"a": 4.171, "c": 5.781}, "sites": [["Mn", "1a", 0, 0, 0], ["Cu", "1d", 0.5, 0.5, 0.5], ["Cu", "4i", 0, 0.5, 0.2575], ["Ga", "1b", 0, 0, 0.5], ["Ga", "1c", 0.5, 0.5, 0]], "relaxed_in": "r²SCAN", "before_relaxation": {"source": "a calculated one from the Open Quantum Materials Database", "space_group": "P4/mmm", "cell": {"a": 4.15, "c": 5.944}, "sites": [["Mn", "1a", 0, 0, 0], ["Cu", "1d", 0.5, 0.5, 0.5], ["Cu", "4i", 0, 0.5, 0.2525], ["Ga", "1b", 0, 0, 0.5], ["Ga", "1c", 0.5, 0.5, 0]]}}, "values": {"formation_energy_eV_per_atom": -0.104, "energy_above_hull_meV_per_atom": 34, "cohesive_energy_eV_per_atom": 3.65, "band_gap_eV": 0.0, "states_at_fermi_level_per_eV_per_atom": 0.24, "unenhanced_sommerfeld_coefficient_mJ_per_K2_per_mol_of_atoms": 0.56, "density_g_per_cm3": 8.45, "volume_Å3_per_atom": 12.57, "magnetic_order": "antiferromagnetic", "kind_of_order_is_decided_in_this_method": true, "net_moment_μB_per_formula_unit": 0.0, "dimensions_of_bonding": 3, "is_polar": false, "nearest_neighbours_Å": {"Cu–Cu": 2.51, "Cu–Ga": 2.51, "Mn–Cu": 2.56}, "neighbours": {"Mn": "8 Cu at 2.56 Å and 6 Ga (2 at 2.89 and 4 at 2.95 Å)", "Cu1": "8 Cu at 2.51 Å and 6 Ga (2 at 2.89 and 4 at 2.95 Å)", "Cu2": "8 Cu at 2.51 to 2.98 Å, 4 Ga (2 at 2.51 and 2 at 2.56 Å) and 2 Mn at 2.56 Å", "Ga1": "12 Cu (8 at 2.51 and 4 at 2.95 Å) and 2 Mn at 2.89 Å", "Ga2": "10 Cu (8 at 2.56 and 2 at 2.89 Å) and 4 Mn at 2.95 Å"}, "lowest_mixture_of_other_formulas": [{"formula": "Cu9Ga4", "space_group": "P-43m", "share_of_atoms": 0.542, "formation_energy_eV_per_atom": -0.118, "structure_is_from": "the Materials Project"}, {"formula": "Mn2Cu3Ga", "space_group": "R-3m", "share_of_atoms": 0.375, "formation_energy_eV_per_atom": -0.174, "structure_is_from": "the Materials Project"}, {"formula": "Cu3Ga", "space_group": "P6_3/mmc", "share_of_atoms": 0.083, "formation_energy_eV_per_atom": -0.105, "structure_is_from": "the Materials Project"}], "energy_above_that_mixture_meV_per_atom": 34}, "notes_on_the_results": {"notes": ["Against the structure on which the magnetic orders were first compared, the lowest one's relaxation strains the crystal by up to 2.2%."]}, "run_times": {"relaxation_and_ground_state": ["The learned potential PET-OMat, first guess at the structure, which DFT may not use (8 atoms): 10 s on 4 vCPUs (AMD EPYC).", "r²SCAN single point, 6 runs (spin-polarised): from 9 s (8 atoms, 96 k-points) to 28 s (16 atoms, 245 k-points, light settings) on 4 vCPUs (AMD EPYC), summing to 1.8 min.", "r²SCAN single point, 7 runs (spin-polarised): from 10 s (16 atoms, 250 k-points, light settings) to 47 s (32 atoms, 128 k-points, light settings) on 16 vCPUs (AMD EPYC), summing to 2.2 min.", "r²SCAN relaxation, 3 runs (spin-polarised): from 17 s (8 atoms, 392 k-points, 7 steps) to 35 s (16 atoms, 432 k-points, 5 steps) on 16 vCPUs (AMD EPYC), summing to 84 s.", "r²SCAN single point with band energies (16 atoms, 432 k-points, bands at 121 k-points, spin-polarised): 34 s on 16 vCPUs (AMD EPYC).", "Together these used 75 vCPU-minutes."]}}